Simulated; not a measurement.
{"formula": "Fe2P", "space_group": "P-62m", "property": "relaxed structure and ground state", "method": {"name": "vdW-DF3-opt2", "program": "VASP 6.6.1", "in_general": "The crystal is relaxed with density functional theory in VASP, a plane-wave PAW code, using vdW-DF3-opt2, a nonlocal van der Waals functional, with spin. DFT starts from a learned potential's guess (PET-MAD or PET-OMat) where that lies near the starting structure, and from the starting structure too where the guess goes far. A few collinear magnetic orders are tried wherever a moment survives, and the relaxation keeps the starting symmetry unless such an order lowers it. All this is at 0 K, for perfectly ordered crystals, without zero-point energy, spin–orbit coupling or a Hubbard U. VASP gives the energies, forces and stresses, and our own optimiser moves the atoms and the cell, with the stress corrected for the finite cutoff.", "caveats": ["This functional's exchange is a GGA's, which makes a magnetic insulator's gap far too narrow, or closes it. In our test rev-vdW-DF2 gave NiCl₂ 1.0 eV, where HSE06 gave 4.2."]}, "notes": ["This functional's exchange is a GGA's, which makes a magnetic insulator's gap far too narrow, or closes it. In our test rev-vdW-DF2 gave NiCl₂ 1.0 eV, where HSE06 gave 4.2."], "structure": {"cell": {"a": 5.693, "c": 3.452}, "sites": [["Fe", "3f", 0.3993, 0, 0], ["Fe", "3g", 0.7427, 0, 0.5], ["P", "1a", 0, 0, 0], ["P", "2d", "1/3", "2/3", 0.5]], "relaxed_in": "vdW-DF3-opt2", "starting_structure": "a measured one from the Crystallography Open Database", "before_relaxation": {"space_group": "P-62m", "cell": {"a": 5.868, "c": 3.458}, "sites": [["Fe", "3f", 0.404, 0, 0], ["Fe", "3g", 0.745, 0, 0.5], ["P", "1a", 0, 0, 0], ["P", "2d", "1/3", "2/3", 0.5]]}}, "values": {"volume_Å3_per_atom": 10.76, "density_g_per_cm3": 7.34, "formation_energy_eV_per_atom": -0.481, "band_gap_eV": 0.0, "magnetic_order": "antiferromagnetic", "net_spin_moment_μB_per_formula_unit": 0.0, "largest_atomic_spin_moment_μB": 1.77}, "measured": ["Measured at 295 K: a = 5.868 Å and c = 3.458 Å (Fujii et al., Journal of the Physical Society of Japan, 1979; COD 9012615). The relaxed volume is 6.0% smaller. In the measured cell, the relaxed fractional coordinates put every atom within 0.03 Å of its measured place."], "notes_on_the_results": {"notes": ["Relaxed Fe₂P: space group P-62m, 9 atoms in the primitive cell, 10.76 Å³ per atom, 7.34 g/cm³", "Neighbours: Fe1 has 5 P (1 at 2.27 and 4 at 2.45 Å) and 6 Fe (2 at 2.61 and 4 at 2.64 Å). Fe2 has 4 P (2 at 2.15 and 2 at 2.26 Å) and 8 Fe (2 at 2.54, 2 at 2.61 and 4 at 2.64 Å) [FeP₄ tetrahedron, angles 99 to 115°]. P1 has 9 Fe (6 at 2.26 and 3 at 2.27 Å) [PFe₉ tricapped trigonal prism]. P2 has 9 Fe (3 at 2.15 and 6 at 2.45 Å) [PFe₉ tricapped trigonal prism].", "Formation energy: −0.481 eV per atom, from ferromagnetic bcc Fe (space group Im-3m) and black P (space group Cmce; measured enthalpies usually start from red P or else from white P, which lies higher).", "Magnetism: undecided, since the lowest states are too close to rank with confidence. One has a net moment of 2.9 μB per formula unit, and the results here are for another, which is antiferromagnetic, with no net moment. Spins are parallel out to 3.01 Å, and opposed in all of the Fe1–Fe1 pairs at 3.45 Å and in none at 3.94 Å. The spins form alternating (001) layers, 3.5 Å apart. The moments within atomic spheres, whose radii are about 0.4 of each atom's shortest bond and so grow with it, are Fe1 ±1.77, P1 ±0.04 μB.", "This is the lowest state found from 16 collinear starts. On the structure relaxed from parallel spins, rougher runs with fewer k-points give the states these energies in meV per magnetic atom, by the share of pairs that are opposed: parallel (0.8 to 2.1 μB on Fe), 0; this order (none of Fe1–Fe1 at 3.01 Å and all at 3.43 Å), +28; none of Fe2–Fe2 at 2.56 Å, none of Fe1–Fe2 at 2.57 Å, 2/3 at 2.68 Å, 2/3 of Fe1–Fe1 at 3.01 Å and none at 3.43 Å (0.9 to 2.0 μB on Fe), +71. With each relaxed and with the full k-points, this state lies 1.8 meV per magnetic atom below parallel spins. The list leaves out further states, from +101 up. The atoms that count as magnetic here are half of the Fe.", "This order ends lower than in the list, after a relaxation that strains the crystal by up to 1.0% and shifts atoms by up to 0.06 Å.", "Band gap (vdW-DF3-opt2): none, so it is a metal. The density of states at the Fermi level, averaged over about 0.1 eV, is 0.97 per eV per atom."]}, "run_times": {"this_calculation": ["VASP, vdW-DF3-opt2 single point, 13 runs (9 atoms): from 51 s (96 k-points, spin-polarised, light settings) to 53 min (243 k-points, spin-polarised, light settings) on 16 vCPUs, summing to 2.1 h.", "VASP, vdW-DF3-opt2 single point, 8 runs (18 atoms, spin-polarised): from 3.7 min to 12 min (both of those: 180 k-points, light settings) on 32 vCPUs, summing to 51 min.", "The learned potential PET-OMat, finite-difference Hessian to precondition DFT's relaxation, 5 runs: from 12 s to 18 s (both of those: 9 atoms) on 4 vCPUs, summing to 70 s.", "VASP, vdW-DF3-opt2 relaxation, 2 runs (9 atoms, spin-polarised, 4 steps): 8.1 min (243 k-points) and 11 min (588 k-points) on 16 vCPUs (AMD EPYC).", "VASP, vdW-DF3-opt2 relaxation, 3 runs (18 atoms, spin-polarised): from 16 min (135 k-points, 6 steps) to 50 min (128 k-points, 6 steps) on 32 vCPUs, summing to 83 min.", "VASP, vdW-DF3-opt2 single point with band energies (18 atoms, 294 k-points, bands at 72 k-points, spin-polarised): 14 min on 32 vCPUs (Intel Xeon).", "Together these used 118 vCPU-hours."]}}